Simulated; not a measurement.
{"material": "amorphous SiO₂/largely crystalline HfO₂ with an oxide layer of 75% Gd and 25% Sr", "family": "dipole layers between amorphous silica and largely crystalline hafnia", "design": {"dopant": "Sr", "codopant": "Gd", "share": 75}, "added_cations_1e14_per_cm2": {"Gd": 5.44, "Sr": 1.81}, "method": "Learned potentials made this structure. NEP89 quenched the two films, and PET-MAD relaxed them, and then, with every mass set to 25 u, melted the middle of the stack at 5000 K, held it at 3200 K for 4.5 ps, cooled it to 1400 K in 9 ps and then to 100 K, and relaxed it. r²SCAN in VASP at 420 eV (PAW, Γ point, dipole correction) then relaxed it for up to 12 steps, towards 0.12 eV/Å. Atoms tagged 0 stayed where the potentials put them, and those tagged 2 moved as one body. A threshold shift is the vacuum step of a blank, which is the same stack with a layer of HfO₂, less this stack's. The learned potential is poor for open 4f shells, so it melted Y in place of Gd, and only the DFT relaxation tells the two apart. There Gd is trivalent, with its 4f electrons held in the core, so their levels are left out of the gap. Our DFT code has no PAW file of Eu, Gd or Yb with 4f in the core, so VASP calculated these cells. The undoped ones are our DFT code's.", "check_against_measurements": "This method missed its check: for six elements, differences between mean shifts were 0.32 V off, where 0.25 was allowed and predicting no change gives 0.44. That supports a large change's direction, and not its size. The other quantities are unchecked. Measured with Gd alone, in other stacks: about −0.35 V from a cap of unknown dose, though +0.11 V without the gate's silicon overlayer (Caraveo-Frescas et al., Applied Physics Letters, 2012). Measured with Sr alone, in other stacks: the most negative of five caps of unknown dose (Kirsch et al., Applied Physics Letters, 2008), whose shifts were 0.25 to 0.6 V in size (Sivasubramani et al., VLSI Symposium 2007).", "limits": "There is no silicon channel, gate metal or fixed charge, and the layer was put at the interface by hand. The potentials have no explicit long-range electrostatics. PET-MAD's energies favour large dipoles more than r²SCAN's do, so it probably exaggerates differences between layers. The slab's free faces can set its gap. The melt's height is fixed by an assumed volume for each oxide, which the added thickness mostly repeats.", "note": "This is one small glass. Its step scatters from glass to glass by 0.6 to 1.2 V, depending on the layer, so only the mean of many is a prediction. A state's shares are of its weight inside VASP's PAW spheres, and another division would give other shares.", "zero_of_the_shifts": "The blank only adds HfO₂ to HfO₂, which should shift nothing, yet its vacuum step lies 0.26 ± 0.05 V from that of the stack with no layer, for an unknown cause. So the zero of these shifts is unsure by about that much, and those from the blank were mostly more negative than the measured ones.", "threshold_shift_of_all_cells_V": {"mean": -0.618, "standard_error": 0.074, "cells": 128, "mean_from_the_stack_with_no_layer": -0.353}, "r2SCAN": {"vacuum_step_hafnia_less_silica_eV": -2.454, "slab_gap_eV": 2.492, "highest_filled_state_shares": {"Si": 0.01, "O": 0.98, "Hf": 0.0, "Gd": 0.0, "Sr": 0.01}, "lowest_empty_state_shares": {"Si": 0.0, "O": 0.15, "Hf": 0.85, "Gd": 0.0, "Sr": 0.0}, "threshold_shift_V": 1.187, "largest_force_left_eV_per_angstrom": 0.103, "dopants": {"Gd": {"effective_coordination_number": 5.1, "oxygen_bond_angstrom": 2.268, "share_of_its_oxygens_on_Si": 0.42, "share_of_its_oxygens_on_Hf": 0.58}, "Sr": {"effective_coordination_number": 4.62, "oxygen_bond_angstrom": 2.52, "share_of_its_oxygens_on_Si": 0.8, "share_of_its_oxygens_on_Hf": 0.1}}, "Si_O_Si_bridges": 41, "oxygens_on_one_Si": 14, "O_O_bonds": 0}, "structure_from_the_learned_potentials": {"cell_angstrom": [10.5, 10.5, 29.0], "elements": "Si O Si O O O O O O Si O O Si O O O Si O O O Si O O O Si O O O O O Si O Si Si Si Si Si Si O O O O O Si Si O O O Si O O Si O Si Si O O Si O Si O O O O Si O O O O O Si O O O O Hf O O O O Hf O O Hf O Hf Hf O O O O O Hf O Hf O Hf O Hf Hf Hf O Hf O Hf O Hf O Hf O O Hf O O Hf O Hf O O O O O O Hf Hf Hf Hf O O O O Hf O O O O O O O O O Hf O O O O O Gd Gd O O Gd Gd O O Sr O O Gd Gd O Sr O", "tags": "1101011001111011100000001111101011110001110010010010100110011011100100011222211212221212111121121112121222112221121122111211122112222222111122121111111111111111111", "positions_angstrom": [[1.987, 5.716, 12.953], [1.415, 1.055, 11.71], [9.562, 9.841, 6.365], [10.386, 0.202, 13.836], [8.583, 8.67, 5.756], [3.726, 2.317, 11.211], [2.91, 6.983, 12.542], [3.155, 3.699, 7.92], [9.185, 4.072, 5.66], [3.84, 3.605, 12.226], [2.76, 8.421, 10.29], [1.427, 9.077, 12.467], [8.466, 9.016, 11.594], [2.905, 9.26, 7.652], [5.054, 8.909, 9.148], [5.8, 3.865, 9.48], [3.464, 9.352, 9.173], [1.441, 1.63, 7.355], [7.373, 2.01, 5.839], [2.531, 6.176, 7.37], [7.741, 3.559, 6.291], [5.068, 5.57, 7.649], [2.299, 7.861, 5.429], [6.284, 1.317, 8.111], [2.888, 8.517, 11.948], [1.571, 2.634, 9.656], [9.675, 10.094, 11.362], [5.059, 4.638, 11.825], [6.674, 5.404, 14.644], [8.574, 0.166, 7.381], [5.857, 0.204, 16.54], [7.752, 3.458, 7.946], [6.442, 8.067, 9.404], [6.825, 2.625, 9.062], [5.311, 5.176, 10.281], [7.792, 4.525, 13.702], [7.122, 0.737, 6.854], [2.515, 6.272, 5.752], [0.587, 4.054, 7.375], [3.18, 0.394, 9.681], [0.436, 5.911, 12.57], [3.772, 5.527, 9.772], [2.121, 0.061, 5.451], [1.067, 1.28, 5.786], [9.439, 6.479, 12.658], [4.037, 5.784, 5.275], [10.129, 0.573, 5.452], [4.145, 9.379, 12.416], [3.575, 5.255, 8.204], [0.416, 9.106, 6.876], [7.275, 1.941, 10.403], [7.108, 8.424, 6.455], [9.19, 7.573, 11.511], [5.492, 5.781, 6.089], [1.964, 9.177, 6.326], [5.85, 1.164, 17.975], [7.288, 9.019, 10.444], [1.657, 3.068, 8.092], [7.347, 8.009, 8.015], [2.429, 1.564, 10.536], [9.227, 7.15, 14.129], [6.373, 9.893, 6.296], [6.166, 6.582, 10.086], [2.436, 4.384, 12.138], [0.458, 10.367, 12.344], [0.985, 2.749, 5.077], [1.237, 5.369, 5.204], [7.16, 3.052, 13.549], [6.233, 7.219, 5.823], [6.572, 4.59, 5.763], [0.334, 4.105, 5.774], [7.721, 9.361, 12.996], [4.338, 9.547, 19.68], [2.379, 8.187, 22.102], [0.616, 3.254, 23.917], [4.128, 7.074, 22.389], [5.874, 5.667, 21.903], [0.654, 1.085, 20.046], [4.152, 1.613, 20.192], [7.632, 0.447, 23.854], [5.852, 0.332, 19.85], [4.124, 3.258, 23.916], [0.622, 0.445, 23.86], [4.122, 1.823, 22.391], [10.374, 8.474, 16.424], [0.628, 7.071, 22.396], [9.427, 5.283, 19.819], [7.62, 3.257, 23.913], [7.626, 4.304, 19.97], [9.718, 8.986, 19.026], [2.378, 4.141, 18.208], [7.664, 7.63, 16.426], [9.37, 4.406, 23.49], [9.192, 1.396, 18.153], [5.877, 5.424, 19.812], [2.366, 0.41, 21.905], [9.231, 0.235, 19.745], [9.292, 4.059, 18.034], [7.675, 2.885, 18.338], [2.37, 4.406, 23.491], [2.53, 0.225, 19.655], [5.872, 2.938, 22.095], [0.63, 7.768, 18.059], [4.12, 5.698, 23.857], [0.618, 1.82, 22.388], [4.134, 8.506, 23.917], [7.8, 7.903, 18.501], [5.935, 6.948, 18.414], [5.873, 4.408, 23.485], [7.628, 8.506, 23.915], [5.878, 8.19, 22.094], [4.109, 7.95, 18.374], [0.6, 4.162, 20.03], [9.371, 5.666, 21.91], [2.273, 5.404, 19.869], [3.809, 3.554, 16.363], [9.381, 9.659, 23.486], [9.381, 8.188, 22.102], [2.664, 1.449, 18.078], [4.112, 6.858, 20.231], [5.181, 9.233, 16.935], [0.633, 8.503, 23.923], [0.789, 5.994, 16.755], [4.056, 2.995, 18.478], [2.65, 5.392, 16.436], [7.623, 1.822, 22.384], [5.881, 9.656, 23.486], [7.667, 6.834, 20.269], [4.09, 4.312, 20.042], [5.875, 0.414, 21.903], [7.619, 5.699, 23.862], [7.628, 7.073, 22.39], [4.124, 0.447, 23.859], [2.369, 2.934, 22.105], [9.376, 0.413, 21.899], [2.364, 5.662, 21.907], [2.143, 9.136, 18.515], [5.826, 3.968, 18.253], [4.886, 1.073, 15.57], [2.531, 6.671, 18.256], [0.622, 5.695, 23.867], [2.379, 9.656, 23.491], [7.56, 1.583, 20.216], [9.37, 2.941, 22.097], [4.145, 6.764, 16.374], [2.272, 5.376, 14.511], [0.923, 2.497, 16.041], [9.287, 5.954, 16.049], [8.982, 9.195, 14.935], [8.268, 5.358, 12.398], [4.033, 2.932, 13.685], [5.736, 3.305, 15.218], [2.777, 1.917, 15.278], [7.35, 9.613, 19.459], [0.649, 6.768, 20.183], [9.212, 2.053, 15.049], [7.397, 2.816, 16.417], [7.312, 10.413, 15.892], [5.853, 7.422, 15.317], [0.594, 2.692, 18.178], [9.14, 4.375, 14.609], [5.931, 0.543, 11.775], [9.301, 6.59, 18.266]]}, "structure_after_r2SCAN": {"cell_angstrom": [10.5, 10.5, 29.0], "elements": "Si O Si O O O O O O Si O O Si O O O Si O O O Si O O O Si O O O O O Si O Si Si Si Si Si Si O O O O O Si Si O O O Si O O Si O Si Si O O Si O Si O O O O Si O O O O O Si O O O O Hf O O O O Hf O O Hf O Hf Hf O O O O O Hf O Hf O Hf O Hf Hf Hf O Hf O Hf O Hf O Hf O O Hf O O Hf O Hf O O O O O O Hf Hf Hf Hf O O O O Hf O O O O O O O O O Hf O O O O O Gd Gd O O Gd Gd O O Sr O O Gd Gd O Sr O", "tags": "1101011001111011100000001111101011110001110010010010100110011011100100011222211212221212111121121112121222112221121122111211122112222222111122121111111111111111111", "positions_angstrom": [[1.968, 5.734, 12.847], [1.574, 1.095, 11.728], [9.562, 9.841, 6.365], [10.497, 0.266, 13.763], [8.583, 8.67, 5.756], [3.817, 2.389, 11.119], [2.942, 6.973, 12.487], [3.155, 3.699, 7.92], [9.185, 4.072, 5.66], [3.883, 3.661, 12.153], [2.812, 8.453, 10.281], [1.502, 9.101, 12.438], [8.558, 9.146, 11.462], [2.905, 9.26, 7.652], [5.08, 8.945, 9.125], [5.839, 3.896, 9.488], [3.498, 9.378, 9.146], [1.441, 1.63, 7.355], [7.373, 2.01, 5.839], [2.531, 6.176, 7.37], [7.741, 3.559, 6.291], [5.068, 5.57, 7.649], [2.299, 7.861, 5.429], [6.284, 1.317, 8.111], [2.956, 8.511, 11.927], [1.582, 2.637, 9.654], [9.811, 10.191, 11.258], [5.089, 4.719, 11.807], [6.72, 5.511, 14.467], [8.574, 0.166, 7.381], [5.918, 0.258, 16.408], [7.752, 3.458, 7.946], [6.465, 8.116, 9.394], [6.839, 2.63, 9.058], [5.348, 5.226, 10.251], [7.805, 4.635, 13.496], [7.122, 0.737, 6.854], [2.515, 6.272, 5.752], [0.587, 4.054, 7.375], [3.246, 0.421, 9.663], [0.447, 5.957, 12.369], [3.791, 5.543, 9.767], [2.121, 0.061, 5.451], [1.067, 1.28, 5.786], [9.464, 6.57, 12.461], [4.037, 5.784, 5.275], [10.129, 0.573, 5.452], [4.236, 9.314, 12.448], [3.575, 5.255, 8.204], [0.416, 9.106, 6.876], [7.322, 1.954, 10.392], [7.108, 8.424, 6.455], [9.256, 7.692, 11.332], [5.492, 5.781, 6.089], [1.964, 9.177, 6.326], [5.928, 1.226, 17.835], [7.319, 9.122, 10.381], [1.657, 3.068, 8.092], [7.347, 8.009, 8.015], [2.514, 1.608, 10.497], [9.267, 7.242, 13.935], [6.373, 9.893, 6.296], [6.182, 6.643, 10.087], [2.449, 4.39, 12.079], [0.572, 10.417, 12.281], [0.985, 2.749, 5.077], [1.237, 5.369, 5.204], [7.177, 3.155, 13.38], [6.233, 7.219, 5.823], [6.572, 4.59, 5.763], [0.334, 4.105, 5.774], [7.84, 9.497, 12.878], [4.406, 9.593, 19.506], [2.448, 8.19, 21.924], [0.685, 3.256, 23.739], [4.197, 7.076, 22.211], [5.942, 5.67, 21.725], [0.724, 1.093, 19.88], [4.223, 1.645, 20.03], [7.701, 0.45, 23.676], [5.92, 0.367, 19.687], [4.193, 3.26, 23.737], [0.691, 0.447, 23.682], [4.191, 1.825, 22.212], [10.515, 8.389, 16.244], [0.697, 7.073, 22.217], [9.468, 5.315, 19.648], [7.689, 3.259, 23.735], [7.667, 4.332, 19.812], [9.772, 9.03, 18.815], [2.466, 4.166, 18.091], [7.72, 7.703, 16.287], [9.439, 4.409, 23.312], [9.23, 1.429, 18.016], [5.942, 5.452, 19.639], [2.435, 0.413, 21.727], [9.29, 0.258, 19.571], [9.329, 4.103, 17.91], [7.736, 2.915, 18.176], [2.439, 4.408, 23.312], [2.603, 0.257, 19.468], [5.941, 2.941, 21.917], [0.707, 7.766, 17.931], [4.189, 5.7, 23.678], [0.687, 1.823, 22.21], [4.203, 8.508, 23.739], [7.857, 7.942, 18.34], [5.991, 6.986, 18.264], [5.942, 4.41, 23.306], [7.696, 8.509, 23.737], [5.947, 8.193, 21.916], [4.189, 7.996, 18.225], [0.661, 4.23, 19.882], [9.44, 5.669, 21.731], [2.346, 5.438, 19.703], [3.817, 3.593, 16.227], [9.45, 9.661, 23.308], [9.45, 8.191, 21.924], [2.759, 1.468, 17.899], [4.184, 6.895, 20.081], [5.235, 9.292, 16.81], [0.702, 8.506, 23.744], [0.842, 5.92, 16.784], [4.127, 3.031, 18.326], [2.702, 5.418, 16.308], [7.692, 1.825, 22.206], [5.95, 9.658, 23.307], [7.723, 6.86, 20.11], [4.17, 4.351, 19.885], [5.944, 0.416, 21.725], [7.688, 5.702, 23.684], [7.697, 7.076, 22.211], [4.194, 0.45, 23.68], [2.438, 2.937, 21.927], [9.445, 0.416, 21.721], [2.433, 5.665, 21.729], [2.204, 9.165, 18.364], [5.882, 4.008, 18.064], [4.951, 1.133, 15.452], [2.641, 6.709, 18.103], [0.691, 5.698, 23.689], [2.448, 9.658, 23.312], [7.621, 1.604, 20.068], [9.439, 2.943, 21.919], [4.204, 6.782, 16.177], [2.15, 5.43, 14.43], [0.941, 2.565, 15.871], [9.388, 6.033, 15.865], [9.069, 9.278, 14.838], [8.26, 5.484, 12.193], [4.073, 2.979, 13.604], [5.791, 3.409, 15.121], [2.798, 1.888, 15.129], [7.41, 9.654, 19.282], [0.725, 6.809, 20.021], [9.263, 2.178, 14.757], [7.519, 2.876, 16.26], [7.373, 10.476, 15.772], [5.885, 7.534, 15.089], [0.644, 2.748, 18.014], [9.183, 4.488, 14.362], [5.951, 0.582, 11.732], [9.345, 6.643, 18.13]]}, "run_times": ["melt and quench of 2 cells with the learned potential PET-MAD, 64 runs (163 atoms): 2,127 to 6,183 s each on 4 vCPUs (AMD EPYC, Intel Xeon).", "r²SCAN relaxation in VASP, 128 runs (163 atoms): 764 to 6,133 s each on 16 vCPUs (AMD EPYC, Intel Xeon).", "HSE06 single point in VASP, 4 runs (163 atoms): 1,410 to 1,821 s each on 16 vCPUs (AMD EPYC, Intel Xeon)."]}